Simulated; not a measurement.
{"formula": "AuAl", "space_group": "P2_1/m", "property": "lattice thermal conductivity", "of": {"temperature_K": 600}, "method": {"name": "the phonons' Boltzmann equation with three-phonon, four-phonon and isotope scattering but none by electrons, and wave-like tunnelling between branches, on forces from r²SCAN", "program": "The DFT code, phono3py 4.13 and FourPhonon 1.3, with our own scripts for the force constants", "known_error": "In our tests near 300 K, some in PBEsol, crystals that were too anharmonic for this method or had imaginary modes came out at 0.3 to 4 times the measured value."}, "notes": ["In r²SCAN the crystal has no gap, or one of under 0.1 eV. Heat that electrons carry, which is most of a good metal's, is left out, and so is their scattering of phonons. In our test, InAs, InSb and black phosphorus, whose calculated gaps are under 0.1 eV, came within 13% of their measured conductivities. Cu, TiC and θ-TaN came within 15% of the lattice's part in published calculations that have that scattering, but W was 4 times as high. Al was about 2 to 3.5 times as high as published even without it.", "The supercells' electrons are smeared by 0.2 eV, which weakens any anomaly that comes from the Fermi surface.", "Wavevectors q are in the reciprocal axes of the conventional cell.", "The values leave out spin–orbit coupling."], "caution": "Some of these results are doubtful; see the notes after them.", "structure": {"cell": {"a": 6.339, "b": 3.378, "c": 6.403, "beta": 92.9}, "sites": [["Au", "2e", 0.1879, 0.25, 0.5068], ["Au", "2e", 0.3084, 0.25, 0.9769], ["Al", "2e", 0.5475, 0.25, 0.3212], ["Al", "2e", 0.9193, 0.25, 0.8196]], "relaxed_in": "r²SCAN", "starting_structure": "a calculated one from the Materials Project"}, "values": {"conductivity_W_per_m_K": null}, "ground_state": {"method": "r²SCAN", "program": "dft", "energy_above_hull_meV_per_atom": 0, "magnetic_order": "none"}, "notes_on_the_results": {"notes": ["The conductivity isn't settled at 600 K, since in displacements as large as thermal motion's the cubic forces are 32.8% of the harmonic ones, and we trust this perturbation theory only up to 30%. The fitted force constants give no imaginary phonon.", "Its phonons' widths are on average 8.2% of their frequencies, where we trust this perturbation theory only up to 8%. The solution itself came to 1.18 W/(m K), as a mean over directions. That and the figures below may be far off, and count as no values. In our tests, crystals that were too anharmonic mostly came out at 0.4 to 0.9 times their measured conductivities, but CuI at 4 times. The force constants were fitted to the forces in 178 randomly displaced supercells, without the long-range forces of Born charges, which need a gap.", "By direction, the solution came to 1.62 W/(m K) along a, 0.95 along b and 0.97 along c.", "The heat capacity is 2.38 MJ/(m³ K). In displacements as large as classical thermal motion's, the cubic forces are 33% of the harmonic ones. The strongest bonds set that figure, which says little of a loosely held atom. Over all the modes, most of which carry little heat, the phonons' widths are on average 8.2% of their frequencies. Four-phonon collisions make 25% of the scattering of those that carry the heat.", "Half of the heat is carried by phonons below 35 cm⁻¹, and nine tenths below 83, in a spectrum that reaches 338 and whose widest gap runs from 125 to 182. Half is carried by free paths of over 11 nm, in modes that hold 0.76% of the heat capacity. Half is carried by phonons that are faster than 1.8 km/s, and half by those that live longer than 5.2 ps. These medians follow whichever modes still carry the heat, so more scattering can raise them.", "By frequency, in steps of 20 cm⁻¹ from zero, the shares of the heat are 21, 35, 24, 9, 5 and 2%, with 3% above 120. By branch, counted from the lowest at each wavevector, the first 6 carry 30, 23, 23, 6, 2 and 1%, and the other 18 together 15%.", "These are the 8 modes with the largest shares of the heat on this mesh of 1,377 wavevectors, each with its number of equivalent wavevectors, its frequency, speed and lifetime, and their joint share: branch 3 at q = (1/9, 0, 0), ×2, 25 cm⁻¹, 4.2 km/s, 26 ps, 3.9%; branch 3 at q = (0, 1/17, 0), ×2, 18 cm⁻¹, 3.1 km/s, 48 ps, 3.8%; branch 3 at q = (0, 0, 1/9), ×2, 24 cm⁻¹, 4.0 km/s, 23 ps, 2.9%; branch 1 at q = (1/9, 1/17, 0), ×4, 13 cm⁻¹, 1.8 km/s, 54 ps, 2.5%; branch 2 at q = (1/9, 0, 0), ×2, 16 cm⁻¹, 2.6 km/s, 33 ps, 1.9%; branch 1 at q = (0, 1/17, 1/9), ×4, 11 cm⁻¹, 1.7 km/s, 47 ps, 1.8%; branch 3 at q = (1/9, 1/17, 0), ×4, 35 cm⁻¹, 4.1 km/s, 7.8 ps, 1.8%; branch 3 at q = (0, 1/17, 1/9), ×4, 32 cm⁻¹, 3.6 km/s, 8.8 ps, 1.6%. The modes nearest Γ also stand for the longer waves that the mesh misses, so their shares, and those of the lowest frequencies, depend on the mesh. The four-phonon rates are sampled at random, so the lifetime and share of a mode that is scattered mostly that way can be far off.", "It would be 36% higher without four-phonon scattering, the same with one isotope of each element, and 1% lower by relaxation times, which treat every collision as resisting the flow. Tunnelling between modes gives 14% of it, or 0.17 W/(m K), which is left out of the shares of the heat above. Tunnelling isn't calculated again for any figure in grains, with one isotope or without four-phonon scattering. Our own correction for the longest sound waves, which phono3py's mesh samples poorly, gives 11% of the conductivity. In grains of 100 nm, whose walls scatter every phonon, it is 0.98 W/(m K), or 83% as much.", "At 600 K its phonons are strongly damped. Heat then also shifts their frequencies, which is left out, and can change the value by a third or more.", "A separate calculation of its harmonic spectrum, by frozen waves, found no imaginary mode at its own wavevectors."]}, "run_times": {"this_property": ["Drawing of randomly displaced supercells: 1 s on 4 vCPUs (AMD EPYC).", "r²SCAN single point, 182 runs: from 9 s (24 atoms, 48 k-points) to 73 s (40 atoms, 48 k-points) on 16 vCPUs, summing to 64 min.", "phono3py and FourPhonon, phonon Boltzmann transport with three-phonon scattering and randomly sampled four-phonon processes, after a fit of force constants to given forces (8 atoms, 1,377 three-phonon q-points): 6.1 min on 16 vCPUs (AMD EPYC).", "Together these used 19 vCPU-hours."]}}